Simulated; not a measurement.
{"formula": "ScMgIn", "space_group": "P3m1", "property": "relaxed structure and formation energy", "method": {"name": "r²SCAN", "program": "dft", "known_error": "On alloys and other crystals with few anions or none in our tests, it missed measured formation enthalpies by 0.05 eV per atom and volumes by 1.5% on average. Its competing phases and elements may have used any of our builds. Put on one zero, their energies agreed within 0.13 meV per atom in nine of ten, but about one magnetic run in fifty ended in another state."}, "notes": ["A learned potential took the relaxation's first steps, and DFT finished it. No distortion of lower symmetry was looked for, except any that an order of spins or orbitals brings, so the crystal may be unstable against one.", "The hull is built from a list of measured and predicted phases of these elements, in the same method. Most of those were relaxed by a learned potential and then loosely by DFT, which in a few left the potential's cell as it was.", "In our tests the cohesive energies of 22 transition metals missed by 0.4 eV per atom on average, and a compound carries its elements' errors in proportion.", "The states at the Fermi level are averaged over about 0.1 eV.", "A label such as Sc1 counts that element's sites, in the structure's order.", "The formation energy is relative to hcp Sc (ferromagnetic in r²SCAN, unlike the real metal; the moments lower that metal by about 40 meV per Sc atom), hcp Mg and tetragonal In."], "structure": {"cell": {"a": 4.949, "c": 6.263}, "sites": [["Sc", "1a", 0, 0, 0], ["Sc", "1b", "1/3", "2/3", 0.3207], ["Mg", "1a", 0, 0, 0.5017], ["Mg", "1c", "2/3", "1/3", 0.6854], ["In", "1b", "1/3", "2/3", 0.8084], ["In", "1c", "2/3", "1/3", 0.1988]], "relaxed_in": "r²SCAN", "before_relaxation": {"source": "a calculated one from the Alexandria database", "space_group": "P3m1", "cell": {"a": 4.967, "c": 6.286}, "sites": [["Sc", "1a", 0, 0, 0], ["Sc", "1b", "1/3", "2/3", 0.3219], ["Mg", "1a", 0, 0, 0.4997], ["Mg", "1c", "2/3", "1/3", 0.6822], ["In", "1b", "1/3", "2/3", 0.8118], ["In", "1c", "2/3", "1/3", 0.1951]]}}, "values": {"formation_energy_eV_per_atom": -0.345, "energy_above_hull_meV_per_atom": 42, "cohesive_energy_eV_per_atom": 3.06, "band_gap_eV": 0.0, "states_at_fermi_level_per_eV_per_atom": 0.52, "unenhanced_sommerfeld_coefficient_mJ_per_K2_per_mol_of_atoms": 1.22, "density_g_per_cm3": 4.6, "volume_Å3_per_atom": 22.14, "magnetic_order": "none", "dimensions_of_bonding": 3, "is_polar": true, "nearest_neighbours_Å": {"Mg–In": 2.96, "Sc–In": 2.96, "Sc–Mg": 3.07}, "neighbours": {"Sc1": "6 In (3 at 3.10 and 3 at 3.12 Å), 5 Mg (1 at 3.12, 1 at 3.14 and 3 at 3.47 Å) and 3 Sc at 3.49 Å", "Sc2": "5 In (3 at 2.96, 1 at 3.05 and 1 at 3.21 Å), 3 Mg at 3.07 Å and 3 Sc at 3.49 Å", "Mg1": "5 Sc (3 at 3.07, 1 at 3.12 and 1 at 3.14 Å), 3 Mg at 3.08 Å and 6 In (3 at 3.43 and 3 at 3.44 Å)", "Mg2": "5 In (3 at 2.96, 1 at 3.05 and 1 at 3.21 Å), 3 Mg at 3.08 Å and 3 Sc at 3.47 Å", "In1": "6 Mg (3 at 2.96 and 3 at 3.44 Å) and 5 Sc (1 at 3.05, 3 at 3.10 and 1 at 3.21 Å)", "In2": "6 Sc (3 at 2.96 and 3 at 3.12 Å) and 5 Mg (1 at 3.05, 1 at 3.21 and 3 at 3.43 Å)"}, "shortest_distances_of_other_pairs_Å": {"In–In": 3.76}, "lowest_mixture_of_other_formulas": [{"formula": "ScMg2In", "space_group": "P4/mmm", "share_of_atoms": 0.667, "formation_energy_eV_per_atom": -0.302, "structure_is_from": "Alexandria"}, {"formula": "ScIn", "space_group": "P4/mmm", "share_of_atoms": 0.333, "formation_energy_eV_per_atom": -0.556, "structure_is_from": "the Materials Project"}], "energy_above_that_mixture_meV_per_atom": 42}, "notes_on_the_results": {"notes": ["Another structure of this formula, one from Alexandria in space group P6_3/mmc, lies 38 meV per atom below the crystal. That structure has a formation energy of −0.382 eV per atom and 22.2 Å³ per atom, and is listed with 6 atoms in its primitive cell. On its own mesh of k-points, that structure's gap is zero in r²SCAN.", "No lower state came from starting with parallel or opposed spins."]}, "run_times": {"relaxation_and_ground_state": ["The learned potential PET-MAD, first guess at the structure, which DFT may not use (6 atoms): 12 s on 4 vCPUs (Intel Xeon).", "r²SCAN single point, 9 runs: from 9 s (6 atoms, 288 k-points, light settings) to 27 s (12 atoms, 144 k-points, spin-polarised, light settings) on 4 vCPUs (Intel Xeon), summing to 3.1 min.", "r²SCAN single point, 2 runs (12 atoms, 144 k-points, spin-polarised, light settings): 13 to 20 s each on 16 vCPUs (Intel Xeon).", "r²SCAN relaxation (6 atoms, 288 k-points, 6 steps): 38 s on 4 vCPUs (Intel Xeon).", "r²SCAN relaxation (6 atoms, 800 k-points, 3 steps): 6 s on 16 vCPUs (AMD EPYC).", "r²SCAN single point with band energies (6 atoms, 448 k-points, bands at 195 k-points): 36 s on 4 vCPUs (Intel Xeon).", "Together these used 29 vCPU-minutes."]}}